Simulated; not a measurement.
{"material": "amorphous Ta₀.₆Al₀.₄O₂.₁ on Si", "family": "amorphous insulators on silicon, germanium and other cubic channels", "design": {"channel": "Si", "host": "Ta", "guest": "Al", "share": 0.4, "nitrogen": 0}, "what": "one periodic stack of amorphous Ta₀.₆Al₀.₄O₂.₁ and Si(001), with two interfaces", "formula": "Al15Ta23O96Si88", "method": "A stack is periodic, with two abrupt interfaces on Si(001), and has no native oxide, interlayer, hydrogen or fixed charge. The insulator has just enough extra anions to take the electrons of the faces' cut bonds. The insulator was melted and quenched between the faces by the learned potential PET-MAD, with every mass set to 25 u, under restraints that keep the channel whole, its back bonds free of anions, the anions apart and the film unpolarised. Then r²SCAN relaxed it for up to about eight steps at one k-point, with the channel's inner planes held, and lined up the two sides by the potentials at their atoms. The insulator's edges are medians over 6 cells of the glass alone, which PET-MAD quenched and r²SCAN relaxed. They are from PBE0 with 1/ε∞ of exact exchange, in one snapshot of PET-MAD's zero-point and 300 K vibrations. The channel's edges are HSE06's at r²SCAN's lattice, with the valence edge raised as spin–orbit coupling raises r²SCAN's. The code is our DFT code, but for the channel's lattice and spin–orbit shift and the glass's ε∞, which are VASP's.", "check_against_measurements": {"summary": "This method failed its check, against internal photoemission from one group on 12 channels and photoemission from seven groups on silicon. Between channels, a change in the insulator's conduction edge over the channel's valence edge was 0.68 eV off (root mean square), where 0.5 was allowed and predicting no change gives 0.70. A change of insulator was 0.69 eV off for electrons, against 0.64, and 0.87 for holes, against 0.92. Without silica, both were about twice as far off as predicting no change. Against internal photoemission, the conduction edges of insulators other than silica lay 0.5 eV too low on silicon, on average, and 0.5 eV too high on germanium. Barriers for holes were 0.7 eV too high on average, and Al₂O₃'s and HfO₂'s on silicon 0.9 to 2.3 eV too high. Nine of the alloy channels weren't compared, SiGe among them. The channel's gap, which the barrier for electrons subtracts, is unchecked, as are the density, the permittivity and the bonds.", "properties": {}}, "caveats": ["The potential feels no long-range field, and it sets where the ions near the interface end up, and so the interface's dipole. Melting eight pairs again in r²SCAN moved their mean barriers by up to 0.7 eV, and the standard errors leave that out.", "A stack has a gap if r²SCAN gives it over 0.3 eV at its one k-point. The others are averaged in, and the mean is unsound if they are the majority.", "By our own rule, a cell is partly crystallised if its cations' strongest Bragg peak is over half a perfect crystal's. Glassy ones have 0.15 to 0.4 of it, and some lie between.", "The hybrid's gaps of these glasses can miss those of real films by about 2 eV either way. Silica's is 9.9 eV against a measured 8.9 (Afanas'ev and Stesmans, 2000)."], "against_photoemission": "This very pair wasn't compared. In the check's Ta₂O₅ on Si, the barrier for holes is 0.53 eV above one group's measured value. This design may miss by another amount.", "this_stack": {"electron_barrier_ev": 0.975, "hole_barrier_ev": 4.273, "r2scan_gap_at_one_k_point_ev": 0.67}, "mean_of_all_stacks": {"electron_barrier_ev": 0.922, "hole_barrier_ev": 4.327, "percent_with_a_gap": 100.0}, "partly_crystallised": false, "strongest_bragg_peak_of_the_cations": 0.239, "mean_atom_of_the_channel_faces": {"bonds_to_insulator_anions": 2.062, "bonds_to_insulator_cations": 0.0, "bonds_along_the_face": 0.0, "share_with_under_four_bonds": 0.0}, "largest_force_left_ev_angstrom": 0.422, "quench_ps": 13.8, "structure_from_learned_potential": {"lattice_angstrom": [[10.88, 0.0, 0.0], [0.0, 10.88, 0.0], [0.0, 0.0, 32.116]], "sites_fractional": [["Si", 0.0252, 0.0268, 0.4224], ["Si", 0.2291, 0.2329, 0.4201], ["Si", 0.9776, 0.4784, 0.4221], ["Si", 0.2679, 0.7664, 0.426], ["Si", 0.4687, 0.9766, 0.4229], ["Si", 0.7686, 0.2762, 0.4225], ["Si", 0.5123, 0.5147, 0.4292], ["Si", 0.721, 0.7209, 0.4259], ["Si", 0.1225, 0.3764, 0.3797], ["Si", 0.3719, 0.1225, 0.3798], ["Si", 0.1247, 0.8728, 0.3828], ["Si", 0.3742, 0.6222, 0.384], ["Si", 0.6192, 0.3778, 0.3827], ["Si", 0.8722, 0.1253, 0.3823], ["Si", 0.6213, 0.8715, 0.3839], ["Si", 0.8695, 0.6247, 0.3822], ["Si", 0.9972, 0.2488, 0.3384], ["Si", 0.2471, 0.9968, 0.3383], ["Si", 0.9978, 0.7495, 0.3403], ["Si", 0.2508, 0.5015, 0.3396], ["Si", 0.4998, 0.2496, 0.3396], ["Si", 0.7475, 0.9973, 0.3407], ["Si", 0.4981, 0.7477, 0.3398], ["Si", 0.747, 0.4989, 0.339], ["Si", 0.125, 0.125, 0.2964], ["Si", 0.375, 0.375, 0.2964], ["Si", 0.125, 0.625, 0.2964], ["Si", 0.375, 0.875, 0.2964], ["Si", 0.625, 0.125, 0.2964], ["Si", 0.875, 0.375, 0.2964], ["Si", 0.625, 0.625, 0.2964], ["Si", 0.875, 0.875, 0.2964], ["Si", 0.0, 0.0, 0.2541], ["Si", 0.25, 0.25, 0.2541], ["Si", 0.0, 0.5, 0.2541], ["Si", 0.25, 0.75, 0.2541], ["Si", 0.5, 0.0, 0.2541], ["Si", 0.75, 0.25, 0.2541], ["Si", 0.5, 0.5, 0.2541], ["Si", 0.75, 0.75, 0.2541], ["Si", 0.125, 0.375, 0.2117], ["Si", 0.375, 0.125, 0.2117], ["Si", 0.125, 0.875, 0.2117], ["Si", 0.375, 0.625, 0.2117], ["Si", 0.625, 0.375, 0.2117], ["Si", 0.875, 0.125, 0.2117], ["Si", 0.625, 0.875, 0.2117], ["Si", 0.875, 0.625, 0.2117], ["Si", 0.0, 0.25, 0.1694], ["Si", 0.25, 0.0, 0.1694], ["Si", 0.0, 0.75, 0.1694], ["Si", 0.25, 0.5, 0.1694], ["Si", 0.5, 0.25, 0.1694], ["Si", 0.75, 0.0, 0.1694], ["Si", 0.5, 0.75, 0.1694], ["Si", 0.75, 0.5, 0.1694], ["Si", 0.125, 0.125, 0.127], ["Si", 0.375, 0.375, 0.127], ["Si", 0.125, 0.625, 0.127], ["Si", 0.375, 0.875, 0.127], ["Si", 0.625, 0.125, 0.127], ["Si", 0.875, 0.375, 0.127], ["Si", 0.625, 0.625, 0.127], ["Si", 0.875, 0.875, 0.127], ["Si", 0.0024, 0.0019, 0.0844], ["Si", 0.2513, 0.2474, 0.0826], ["Si", 0.0008, 0.5037, 0.0837], ["Si", 0.2457, 0.7527, 0.083], ["Si", 0.4987, 0.9998, 0.0836], ["Si", 0.7454, 0.2538, 0.0883], ["Si", 0.4979, 0.5063, 0.0856], ["Si", 0.7429, 0.7521, 0.0846], ["Si", 0.13, 0.3797, 0.0404], ["Si", 0.3857, 0.1283, 0.0388], ["Si", 0.1245, 0.8825, 0.0388], ["Si", 0.3729, 0.6247, 0.0414], ["Si", 0.6276, 0.3808, 0.0474], ["Si", 0.873, 0.1373, 0.0475], ["Si", 0.6121, 0.867, 0.0398], ["Si", 0.8684, 0.63, 0.0436], ["Si", 0.9667, 0.2861, 0.0046], ["Si", 0.2742, 0.9894, 0.9968], ["Si", 0.9965, 0.7454, 0.0009], ["Si", 0.2903, 0.4676, 0.9991], ["Si", 0.5098, 0.2729, 0.0001], ["Si", 0.7633, 0.991, 0.0112], ["Si", 0.4628, 0.7636, 0.9932], ["Si", 0.7589, 0.4869, 0.0031], ["O", 0.2185, 0.7183, 0.915], ["Ta", 0.7909, 0.4899, 0.6618], ["O", 0.7191, 0.7651, 0.9354], ["O", 0.2387, 0.6685, 0.7186], ["O", 0.6335, 0.9054, 0.6011], ["O", 0.0191, 0.2123, 0.9636], ["O", 0.795, 0.0889, 0.634], ["Al", 0.8021, 0.8254, 0.6865], ["Ta", 0.2315, 0.1137, 0.5833], ["O", 0.2605, 0.5197, 0.952], ["Al", 0.3572, 0.6087, 0.9165], ["Al", 0.5896, 0.6523, 0.7225], ["O", 0.7072, 0.6856, 0.6808], ["O", 0.4915, 0.2477, 0.5121], ["O", 0.1268, 0.455, 0.6369], ["Ta", 0.5768, 0.3389, 0.7493], ["Ta", 0.638, 0.6149, 0.91], ["Ta", 0.3011, 0.9114, 0.8111], ["O", 0.8708, 0.893, 0.9949], ["Ta", 0.149, 0.6908, 0.8574], ["Ta", 0.8687, 0.026, 0.757], ["Ta", 0.2887, 0.7383, 0.6685], ["Al", 0.4633, 0.147, 0.8613], ["O", 0.3318, 0.5945, 0.6371], ["O", 0.2204, 0.7125, 0.47], ["O", 0.9707, 0.7559, 0.9481], ["Al", 0.56, 0.7032, 0.8135], ["O", 0.2451, 0.4996, 0.5155], ["O", 0.7409, 0.9655, 0.7908], ["O", 0.5087, 0.0397, 0.4664], ["O", 0.3691, 0.8787, 0.9854], ["O", 0.4064, 0.2951, 0.8678], ["O", 0.29, 0.566, 0.8655], ["O", 0.0432, 0.0723, 0.7542], ["O", 0.5641, 0.21, 0.7076], ["O", 0.0011, 0.7583, 0.5058], ["O", 0.8663, 0.3865, 0.9883], ["Al", 0.9212, 0.5403, 0.8675], ["O", 0.8763, 0.3743, 0.4335], ["Ta", 0.6223, 0.1271, 0.4998], ["O", 0.8093, 0.2238, 0.8965], ["O", 0.0423, 0.1973, 0.6027], ["O", 0.7596, 0.9783, 0.8871], ["O", 0.82, 0.4893, 0.7189], ["Ta", 0.2101, 0.344, 0.6681], ["Al", 0.059, 0.5922, 0.6153], ["O", 0.5143, 0.5452, 0.8131], ["O", 0.6196, 0.7318, 0.7655], ["Al", 0.4284, 0.1967, 0.6706], ["O", 0.6247, 0.1468, 0.8507], ["O", 0.2036, 0.9033, 0.679], ["O", 0.8899, 0.8554, 0.6398], ["Al", 0.5364, 0.0426, 0.5915], ["O", 0.2525, 0.9527, 0.7564], ["O", 0.877, 0.1313, 0.8173], ["O", 0.7287, 0.3328, 0.7763], ["O", 0.9882, 0.9819, 0.9168], ["O", 0.3969, 0.3657, 0.9877], ["O", 0.4014, 0.3599, 0.6585], ["O", 0.3059, 0.1585, 0.7075], ["O", 0.0703, 0.5981, 0.5625], ["Ta", 0.8579, 0.4598, 0.7787], ["Ta", 0.1144, 0.6165, 0.5063], ["O", 0.2464, 0.2378, 0.5429], ["O", 0.2782, 0.1919, 0.6334], ["O", 0.6743, 0.5417, 0.967], ["O", 0.4328, 0.4286, 0.5702], ["O", 0.1334, 0.9715, 0.595], ["Al", 0.918, 0.2437, 0.855], ["O", 0.0809, 0.2397, 0.6886], ["O", 0.0251, 0.5234, 0.4678], ["O", 0.9801, 0.9816, 0.4679], ["Al", 0.6708, 0.0871, 0.6772], ["O", 0.2278, 0.0537, 0.9523], ["O", 0.3642, 0.0538, 0.8324], ["O", 0.5547, 0.6521, 0.6106], ["O", 0.4728, 0.6959, 0.9473], ["Ta", 0.9498, 0.1807, 0.648], ["O", 0.177, 0.8668, 0.8497], ["Ta", 0.0867, 0.1132, 0.9233], ["O", 0.464, 0.3179, 0.7894], ["Al", 0.7458, 0.0485, 0.8366], ["Al", 0.0661, 0.8918, 0.6381], ["O", 0.4892, 0.5198, 0.8969], ["Ta", 0.8389, 0.8802, 0.9337], ["Ta", 0.8765, 0.882, 0.5006], ["O", 0.7937, 0.1176, 0.7152], ["O", 0.0541, 0.5419, 0.8996], ["O", 0.8597, 0.3331, 0.6533], ["O", 0.384, 0.0413, 0.5751], ["O", 0.4692, 0.7214, 0.6924], ["O", 0.5031, 0.0849, 0.9107], ["O", 0.6166, 0.7186, 0.8641], ["O", 0.7787, 0.5378, 0.8913], ["O", 0.6395, 0.1095, 0.5579], ["O", 0.6647, 0.9178, 0.6806], ["Ta", 0.1909, 0.5455, 0.7608], ["O", 0.0949, 0.629, 0.9955], ["O", 0.2822, 0.294, 0.4617], ["Ta", 0.3566, 0.359, 0.5104], ["O", 0.742, 0.0011, 0.4907], ["O", 0.4587, 0.463, 0.4723], ["O", 0.8668, 0.919, 0.5573], ["O", 0.128, 0.13, 0.4337], ["O", 0.7144, 0.241, 0.4681], ["O", 0.9052, 0.5809, 0.6334], ["Ta", 0.1696, 0.0492, 0.7137], ["Ta", 0.4007, 0.444, 0.8386], ["O", 0.2637, 0.4421, 0.7997], ["O", 0.5608, 0.4919, 0.7243], ["O", 0.0265, 0.5092, 0.7633], ["O", 0.7365, 0.0258, 0.9608], ["O", 0.887, 0.876, 0.7291], ["O", 0.0273, 0.0291, 0.6706], ["O", 0.1236, 0.7299, 0.6379], ["O", 0.9233, 0.3978, 0.8351], ["O", 0.7922, 0.5844, 0.8031], ["O", 0.6354, 0.448, 0.6388], ["O", 0.6066, 0.238, 0.9624], ["O", 0.4253, 0.8017, 0.8153], ["O", 0.6188, 0.6179, 0.4388], ["O", 0.7784, 0.7681, 0.4694], ["Al", 0.1181, 0.6142, 0.9426], ["O", 0.1998, 0.6801, 0.7998], ["Ta", 0.5593, 0.7932, 0.643], ["O", 0.4013, 0.8481, 0.6338], ["Ta", 0.4695, 0.4918, 0.62], ["Ta", 0.6668, 0.1361, 0.9167], ["O", 0.3693, 0.8725, 0.4367], ["O", 0.2359, 0.4274, 0.7169], ["Al", 0.7964, 0.9466, 0.6039], ["O", 0.9824, 0.6809, 0.8459], ["O", 0.0675, 0.2042, 0.8754], ["O", 0.535, 0.1047, 0.6425]]}, "structure_after_r2scan": {"lattice_angstrom": [[10.88, 0.0, 0.0], [0.0, 10.88, 0.0], [0.0, 0.0, 32.116]], "sites_fractional": [["Si", 0.0274, 0.0258, 0.4209], ["Si", 0.2306, 0.2303, 0.419], ["Si", 0.9794, 0.4773, 0.4216], ["Si", 0.2706, 0.7667, 0.4247], ["Si", 0.4709, 0.9759, 0.4221], ["Si", 0.7718, 0.2757, 0.4211], ["Si", 0.5152, 0.5141, 0.4269], ["Si", 0.7223, 0.7194, 0.4246], ["Si", 0.1247, 0.3762, 0.3799], ["Si", 0.3743, 0.122, 0.3796], ["Si", 0.1261, 0.8719, 0.3823], ["Si", 0.3752, 0.6218, 0.3834], ["Si", 0.6215, 0.3766, 0.3821], ["Si", 0.8739, 0.1243, 0.3819], ["Si", 0.6233, 0.8713, 0.3837], ["Si", 0.8719, 0.6242, 0.3822], ["Si", 0.9984, 0.2492, 0.3382], ["Si", 0.248, 0.9971, 0.338], ["Si", 0.9983, 0.7492, 0.3398], ["Si", 0.2511, 0.5015, 0.3391], ["Si", 0.5004, 0.2497, 0.339], ["Si", 0.7479, 0.9974, 0.3401], ["Si", 0.4987, 0.7481, 0.3395], ["Si", 0.7483, 0.4992, 0.3387], ["Si", 0.125, 0.125, 0.2964], ["Si", 0.375, 0.375, 0.2964], ["Si", 0.125, 0.625, 0.2964], ["Si", 0.375, 0.875, 0.2964], ["Si", 0.625, 0.125, 0.2964], ["Si", 0.875, 0.375, 0.2964], ["Si", 0.625, 0.625, 0.2964], ["Si", 0.875, 0.875, 0.2964], ["Si", 0.0, 0.0, 0.2541], ["Si", 0.25, 0.25, 0.2541], ["Si", 0.0, 0.5, 0.2541], ["Si", 0.25, 0.75, 0.2541], ["Si", 0.5, 0.0, 0.2541], ["Si", 0.75, 0.25, 0.2541], ["Si", 0.5, 0.5, 0.2541], ["Si", 0.75, 0.75, 0.2541], ["Si", 0.125, 0.375, 0.2117], ["Si", 0.375, 0.125, 0.2117], ["Si", 0.125, 0.875, 0.2117], ["Si", 0.375, 0.625, 0.2117], ["Si", 0.625, 0.375, 0.2117], ["Si", 0.875, 0.125, 0.2117], ["Si", 0.625, 0.875, 0.2117], ["Si", 0.875, 0.625, 0.2117], ["Si", 0.0, 0.25, 0.1694], ["Si", 0.25, 0.0, 0.1694], ["Si", 0.0, 0.75, 0.1694], ["Si", 0.25, 0.5, 0.1694], ["Si", 0.5, 0.25, 0.1694], ["Si", 0.75, 0.0, 0.1694], ["Si", 0.5, 0.75, 0.1694], ["Si", 0.75, 0.5, 0.1694], ["Si", 0.125, 0.125, 0.127], ["Si", 0.375, 0.375, 0.127], ["Si", 0.125, 0.625, 0.127], ["Si", 0.375, 0.875, 0.127], ["Si", 0.625, 0.125, 0.127], ["Si", 0.875, 0.375, 0.127], ["Si", 0.625, 0.625, 0.127], ["Si", 0.875, 0.875, 0.127], ["Si", 0.0041, 0.9995, 0.0839], ["Si", 0.2532, 0.2469, 0.0825], ["Si", 0.0031, 0.5021, 0.0837], ["Si", 0.2478, 0.7506, 0.0826], ["Si", 0.5004, 0.9985, 0.0836], ["Si", 0.7466, 0.2522, 0.0879], ["Si", 0.499, 0.5045, 0.0852], ["Si", 0.7451, 0.7505, 0.0845], ["Si", 0.134, 0.3796, 0.0397], ["Si", 0.3881, 0.1275, 0.0386], ["Si", 0.1264, 0.8789, 0.0377], ["Si", 0.3734, 0.6215, 0.04], ["Si", 0.6293, 0.3796, 0.0465], ["Si", 0.8746, 0.1353, 0.0468], ["Si", 0.6147, 0.8658, 0.0395], ["Si", 0.8703, 0.6277, 0.0433], ["Si", 0.9699, 0.285, 0.0053], ["Si", 0.2796, 0.9864, 0.9973], ["Si", 0.0034, 0.735, 0.0005], ["Si", 0.2931, 0.4649, 0.9962], ["Si", 0.5131, 0.271, 0.9993], ["Si", 0.7682, 0.9866, 0.0103], ["Si", 0.4658, 0.7624, 0.9936], ["Si", 0.7632, 0.484, 0.0029], ["O", 0.2233, 0.7203, 0.9151], ["Ta", 0.8066, 0.4894, 0.6643], ["O", 0.7235, 0.7652, 0.936], ["O", 0.2541, 0.6695, 0.724], ["O", 0.6457, 0.9022, 0.6024], ["O", 0.0258, 0.2153, 0.9637], ["O", 0.8082, 0.085, 0.6339], ["Al", 0.817, 0.8217, 0.6872], ["Ta", 0.2449, 0.1057, 0.5822], ["O", 0.2631, 0.5141, 0.9477], ["Al", 0.3637, 0.6116, 0.9155], ["Al", 0.6096, 0.6463, 0.723], ["O", 0.7192, 0.6847, 0.6794], ["O", 0.4993, 0.2482, 0.5129], ["O", 0.1439, 0.4461, 0.6342], ["Ta", 0.5927, 0.3371, 0.749], ["Ta", 0.6458, 0.6196, 0.9107], ["Ta", 0.3362, 0.92, 0.8052], ["O", 0.8758, 0.8886, 0.9942], ["Ta", 0.1519, 0.711, 0.8583], ["Ta", 0.8812, 0.0192, 0.7578], ["Ta", 0.3033, 0.7347, 0.6716], ["Al", 0.4858, 0.1586, 0.8578], ["O", 0.3486, 0.5904, 0.6415], ["O", 0.2252, 0.7094, 0.4689], ["O", 0.9741, 0.7476, 0.9481], ["Al", 0.5808, 0.7011, 0.8122], ["O", 0.2508, 0.4946, 0.5152], ["O", 0.743, 0.9678, 0.7886], ["O", 0.5124, 0.0397, 0.4658], ["O", 0.3734, 0.8768, 0.9835], ["O", 0.4165, 0.3009, 0.8666], ["O", 0.307, 0.5844, 0.8622], ["O", 0.058, 0.0675, 0.7526], ["O", 0.5811, 0.205, 0.7079], ["O", 0.0047, 0.7535, 0.5047], ["O", 0.8704, 0.3846, 0.9875], ["Al", 0.9187, 0.5948, 0.8633], ["O", 0.8777, 0.3742, 0.4336], ["Ta", 0.6269, 0.1258, 0.499], ["O", 0.8294, 0.213, 0.8964], ["O", 0.0484, 0.1941, 0.6032], ["O", 0.7672, 0.9712, 0.8862], ["O", 0.8293, 0.5045, 0.7214], ["Ta", 0.2277, 0.3379, 0.6666], ["Al", 0.0762, 0.5864, 0.6153], ["O", 0.5411, 0.5411, 0.8132], ["O", 0.6603, 0.7132, 0.7665], ["Al", 0.4454, 0.1919, 0.6709], ["O", 0.6477, 0.154, 0.8497], ["O", 0.2124, 0.8992, 0.6793], ["O", 0.9036, 0.8509, 0.6401], ["Al", 0.55, 0.0391, 0.5913], ["O", 0.274, 0.9571, 0.7528], ["O", 0.8972, 0.1102, 0.8175], ["O", 0.7459, 0.3388, 0.7742], ["O", 0.9974, 0.9797, 0.9192], ["O", 0.4017, 0.3643, 0.9845], ["O", 0.4184, 0.3523, 0.6568], ["O", 0.3218, 0.1597, 0.7065], ["O", 0.0833, 0.6012, 0.5628], ["Ta", 0.8851, 0.4542, 0.7807], ["Ta", 0.1201, 0.6158, 0.5053], ["O", 0.2566, 0.2308, 0.5429], ["O", 0.2902, 0.1842, 0.6323], ["O", 0.6827, 0.5357, 0.9646], ["O", 0.4455, 0.4332, 0.5703], ["O", 0.1447, 0.9649, 0.5947], ["Al", 0.9368, 0.2281, 0.8542], ["O", 0.0992, 0.2324, 0.6887], ["O", 0.031, 0.5211, 0.4672], ["O", 0.9833, 0.9756, 0.4662], ["Al", 0.6858, 0.0838, 0.6778], ["O", 0.2375, 0.0531, 0.9525], ["O", 0.4056, 0.0599, 0.8251], ["O", 0.5643, 0.6531, 0.6114], ["O", 0.479, 0.6945, 0.9473], ["Ta", 0.9605, 0.178, 0.649], ["O", 0.2139, 0.8719, 0.8429], ["Ta", 0.0954, 0.1125, 0.9252], ["O", 0.4861, 0.316, 0.7906], ["Al", 0.7573, 0.0413, 0.8363], ["Al", 0.0808, 0.8859, 0.6383], ["O", 0.4968, 0.5217, 0.8962], ["Ta", 0.85, 0.8756, 0.933], ["Ta", 0.8797, 0.879, 0.4993], ["O", 0.8122, 0.1124, 0.715], ["O", 0.0599, 0.5563, 0.8898], ["O", 0.8728, 0.3298, 0.6595], ["O", 0.3973, 0.0325, 0.5753], ["O", 0.4863, 0.7232, 0.6961], ["O", 0.5169, 0.0887, 0.9063], ["O", 0.6223, 0.7225, 0.8636], ["O", 0.7864, 0.5488, 0.8888], ["O", 0.6496, 0.1065, 0.5573], ["O", 0.6808, 0.9156, 0.6818], ["Ta", 0.1979, 0.5366, 0.7598], ["O", 0.0973, 0.6158, 0.9919], ["O", 0.2869, 0.2874, 0.4614], ["Ta", 0.3628, 0.3579, 0.5081], ["O", 0.7471, 0.999, 0.4901], ["O", 0.4617, 0.4596, 0.4701], ["O", 0.8744, 0.9158, 0.5566], ["O", 0.1287, 0.1292, 0.4336], ["O", 0.7159, 0.238, 0.4664], ["O", 0.9243, 0.5735, 0.6354], ["Ta", 0.1808, 0.0522, 0.7116], ["Ta", 0.4191, 0.4534, 0.8399], ["O", 0.2926, 0.4519, 0.7966], ["O", 0.5709, 0.4881, 0.7228], ["O", 0.0446, 0.4574, 0.7561], ["O", 0.7424, 0.0202, 0.9594], ["O", 0.9013, 0.8683, 0.7303], ["O", 0.0395, 0.0257, 0.6694], ["O", 0.1405, 0.7222, 0.64], ["O", 0.9342, 0.3713, 0.8296], ["O", 0.8686, 0.5964, 0.8093], ["O", 0.6536, 0.4489, 0.6382], ["O", 0.6129, 0.2345, 0.9619], ["O", 0.4452, 0.7939, 0.8042], ["O", 0.6194, 0.6179, 0.4383], ["O", 0.7817, 0.766, 0.4683], ["Al", 0.1208, 0.608, 0.9387], ["O", 0.1481, 0.6507, 0.8021], ["Ta", 0.5735, 0.7913, 0.6448], ["O", 0.4125, 0.843, 0.6373], ["Ta", 0.486, 0.4898, 0.6203], ["Ta", 0.68, 0.1353, 0.9165], ["O", 0.3707, 0.873, 0.4366], ["O", 0.2543, 0.4265, 0.7139], ["Al", 0.8099, 0.942, 0.6038], ["O", 0.9839, 0.7504, 0.8617], ["O", 0.0867, 0.1932, 0.8748], ["O", 0.5504, 0.1002, 0.6426]]}, "definitions": "The barrier for holes is the channel's valence edge less the insulator's, and that for electrons is the insulator's conduction edge less the channel's. By our own rule, the glass's valence edge passes over one filled level for every 20 anions, which in oxides usually puts it 0.2 to 0.7 eV under the highest, and with nitrogen can put it further. Its conduction edge passes over up to as many empty levels that are spread over fewer than ten atoms.", "run_times": ["r²SCAN and HSE06 on the channel's crystal in our DFT code (8 atoms): 26 s on 16 vCPUs (Intel Xeon).", "melt, quench and vibrations of the glass with PET-MAD, 6 runs (105 atoms): 1,544 to 1,998 s each on 4 vCPUs (AMD EPYC, Intel Xeon).", "r²SCAN relaxation of the glass in our DFT code, 6 runs (105 atoms): 143 to 488 s each on 16 vCPUs (AMD EPYC).", "levels of the glass in our DFT code, once with HSE06 and twice with dielectric-dependent PBE0, 6 runs (105 atoms): 181 to 343 s each on 16 vCPUs (AMD EPYC).", "melt and quench of the insulator on the channel with PET-MAD, 10 runs (222 atoms): 1,376 to 5,538 s each on 16 vCPUs (AMD EPYC).", "r²SCAN relaxation of the stack in our DFT code, 10 runs (222 atoms): 93 to 482 s each on 16 vCPUs (AMD EPYC, Intel Xeon)."]}